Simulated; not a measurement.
{"title": "Selective deposition: binding and first reactions of MoO₂Br₂ [dibromodioxomolybdenum] on amorphous MoO₃ with 4.1 OH per nm² (a model of molybdenum's native oxide)", "notation": "A star marks what is bound to the surface.", "series": [{"series": "Selective deposition: MoO₂Br₂ [dibromodioxomolybdenum] on each surface", "what_changes": "the surface"}, {"series": "Selective deposition: each precursor on amorphous MoO₃ with 4.1 OH per nm² (a model of molybdenum's native oxide)", "what_changes": "the precursor"}], "method": {"slab": "The slab is a free film of fixed area, which a learned potential quenched from the melt, gave three split water molecules on top, and annealed. r²SCAN+rVV10 then relaxed it, and found no lower form in three anneals of 2 ps from 600 K. Its lower part is held, and its back is bare. For this record DFT relaxed all but the 43 held atoms of the slab's 105 (Mo₂₄H₆O₇₅), in a periodic cell of 13.00 by 13.00 Å at 120° (1.46 nm²) that is 30 Å high.", "dft": "Plane-wave PAW DFT, with a cutoff of 540 eV (around which the plane waves fade out), the Γ point alone, Gaussian smearing of 0.01 eV and a dipole correction. Each gas is one molecule in a box, at the same cutoff. Structures were converged on r²SCAN+rVV10's own forces, to 0.03 eV/Å unless a doubt says otherwise, by our optimiser, in which a learned potential only chooses the next point. Each energy is then a single point with a search for lower electronic states, magnetic ones included. The values in HSE06-D3(BJ), optB88-vdW, rev-vdW-DF2 and ωB97M-V are such single points on r²SCAN+rVV10's structures, and not those methods' own minima or saddles. ωB97M-V was run only where r²SCAN+rVV10 gives the slab a gap of over 1.2 eV in all the states concerned.", "search_for_poses": "Poses of the whole molecule were proposed by the learned potential PET-MAD-S 1.6.0 and another learned potential, from 208 starts and by brief heating. DFT relaxed 7 of the lowest. The bound state is the lowest that stayed whole, of those and of the reactions' own starts, and a lower one may exist.", "search_for_reactions": "The sorts of reaction were chosen by rule, from the molecule's groups and the face's sites. Each was searched with the potential PET-MAD (PET-MAD-S 1.6, learned from r²SCAN without spin), with D3(BJ) added, from many docked starts at a few sites of each kind and from the lowest poses, by climbing from half-made bonds and by driving them. A second search with a learned potential proposed further paths. DFT followed the likeliest paths of the likeliest sorts, going by their tops and by how firmly their products are held. A product is its own path's, where one was joined, and a lower one may lie at another site. No barrier was searched for between the gas, the bound state and a path's own start. A lower path, or another reaction altogether, may exist.", "warnings": "The optimiser's points go through the program's interface for dynamics, which can warn of a trajectory's energy whenever the search jumps to an unrelated structure. A real change of electronic state at a given structure shows against its single point, and is then listed as a doubt.", "states": "All of these are r²SCAN+rVV10's, unless a key names another method. An atom's number is its place in the cell, and a bonded neighbour is any atom within about 1.3 times the sum of the covalent radii, which at a saddle can be a mere contact. Energies count from the surface before the step, with any arriving gas far away. An imaginary wavenumber is from DFT's curvature along a direction that the optimiser's model gave, so its size is a lower limit. A slab's gap and edges are those of the whole thin slab at its k-points, surface states and underside included, so they aren't the material's own. Where a molecule has no bound empty level, its LUMO is a state of its box. The dipole is the whole cell's, and is positive where its positive end is on top. Positions are those of the molecule and the atoms that hold it, with the vacuum along +z."}, "known_errors": ["This method's transition states missed our check against measurements: r²SCAN+rVV10 put 18 of 19, mostly of small molecules on silicon and metals, lower against the gas than experiments do, and was off by 0.38 eV on average (76% of their mean size, or 3.7 decades in a rate at 250 °C), and rev-vdW-DF2 by 0.30 eV (59%). A second check judged r²SCAN+rVV10's mean errors by pass marks that we fixed beforehand. Its measurements are mostly of small molecules, and its desorptions mostly of weakly bound ones, near 200 K. The 55 free-energy barriers to desorption from metals were 22% off, mostly too high, which passes, but is no better than guessing one value for all (rev-vdW-DF2 was 30% off, mostly too low, and misses). Without Au and Ag r²SCAN+rVV10's error is 32%, which would miss. The 31 on bare oxides and graphite were 18% off, which passes (rev-vdW-DF2 was 29% off, and misses). The 20 prefactors of desorption were 1.5 decades off, mostly too high, which only just passes, but is no better than guessing one value for all. The 16 free-energy barriers to a first reaction on metals were 26% off, mostly too low, which misses (rev-vdW-DF2 was 26% off, mostly too low, and misses). The 14 free-energy barriers to a layer's decomposition on metals were 51% off, mostly too high, which misses, and is no better than guessing one value for all (rev-vdW-DF2 was 50% off, and misses). The worst was four times too high, in a perfect layer that left its fragments no free site, and 3 more layers gave no value. The 10 chances that a precursor reacts at a collision were 4.2 decades off, too high in 8, which misses, and is no better than guessing one value for all (rev-vdW-DF2 was 4.0 decades off, too high in 8, and misses). About half of those references are our estimates from the dose that saturates a face, whereas the calculation is for its best site. The 12 chances that H₂ or CH₄ reacts at a collision with a metal were 1.6 decades off, too high in 12, which passes (rev-vdW-DF2 was 1.0 decades off, too high in 10, and passes). The 43 full layers' densities were 27% off, which misses. On metals the outcome was right for 42 of 43 molecules that react on heating, and 18 of 27 that leave whole, which misses. Another 5 of its slowest cases hadn't ended. No rate was checked for a precursor of Mo, Ru or Hf, on a native oxide, or for any precursor on a layer.", "In r²SCAN+rVV10, 39 bound states moved by 0.02 eV on average (1% of the binding), and by 0.2 eV at most. The tops of 34 fastest reactions moved by 0.11 eV (11% of the barrier): four were lower by 0.1 to 0.5 eV, and three were higher, the worst by 0.8 and 1.2 eV. Once a slower reaction's top fell by 0.5 eV, which made it the fastest. Both searches share their potentials and their rules for sites, so they can miss the same path.", "Outside the rates, energies are electronic ones, extrapolated to no smearing, with no zero-point, thermal or entropy terms and no spin–orbit coupling. They hold for this slab and coverage, and the slab's size wasn't varied for this case.", "The face is one ideal slab, without steps, defects or impurities other than any that its description names, and it carries one such molecule in each cell.", "These are calculated steps on ideal slabs, and no forecast of whether or where a film grows, even where the methods agree. A rule that we built on such steps called 22 of 50 published cases of selective deposition rightly (44%), where always saying “no selectivity” gets 25."], "doubts": ["This is one patch of 1.5 nm² of one glass, whose sites differ from each other and from other patches'. It has a hollow about 5 Å deep. All of its Mo is Mo(VI), where a real native oxide has lower oxides and the metal beneath it, which can take or give electrons.", "Some of these results are doubtful; see the notes after them."], "binding": {"value": {"quantity": "adsorption energy, which is negative where it binds. With its sign turned it's the barrier to desorption, if none lies in the way of adsorption", "eV": {"r²SCAN+rVV10": -0.96, "HSE06-D3(BJ)": -0.84, "optB88-vdW": -0.99, "rev-vdW-DF2": -0.8, "ωB97M-V": -0.71}, "agreement": "The slab's 5 methods with dispersion agree on the sign, and span 0.28 eV, or 29% of r²SCAN+rVV10's value."}, "relaxed_poses_above_the_lowest_in_r²SCAN+rVV10_eV": "0.00, 0.00, 0.03, 0.03, 0.03, 0.30, 0.31. These are the relaxations' own energies, before any search for a lower magnetic state.", "held_by": "1 bond between its Mo and the face's O and 2 hydrogen bonds between its O and the face's H", "shortest_distances_Å": {"its Mo to the face's O": 2.37, "its O to the face's H": 1.75}, "its_most_stretched_bond": "Mo–O, by 3%", "states": {"the surface alone": {"bonded_neighbours_Å": {"O38": "Mo73 1.67", "H104": "O103 0.98"}, "bader_charges_e": {"O38": -0.72, "H104": 0.63}, "gap_eV": {"r²SCAN+rVV10": 2.29, "HSE06-D3(BJ)": 3.31}, "band_edges_from_the_vacuum_eV": {"r²SCAN+rVV10": {"highest_filled": -8.36, "lowest_empty": -6.07}, "HSE06-D3(BJ)": {"highest_filled": -9.15, "lowest_empty": -5.84}}, "dipole_e_Å": 0.27}, "the free molecule": {"bonded_neighbours_Å": {"Mo106": "O108 1.68, O107 1.68, Br109 2.39, Br110 2.39", "O108": "Mo106 1.68"}, "bader_charges_e": {"Mo106": 2.33, "O108": -0.75}, "homo_lumo_gap_eV": {"r²SCAN+rVV10": 3.8, "HSE06-D3(BJ)": 4.56}}, "the bound molecule": {"bonded_neighbours_Å": {"O38": "Mo73 1.71, Mo106 2.37", "H104": "O103 0.98", "Mo106": "O107 1.67, O108 1.73, O38 2.37, Br110 2.40, Br109 2.41", "O108": "Mo106 1.73"}, "bader_charges_e": {"O38": -0.88, "H104": 0.64, "Mo106": 2.4, "O108": -0.92, "sum over the atoms from the gas": 0.05}, "gap_eV": {"r²SCAN+rVV10": 2.18, "HSE06-D3(BJ)": 2.95}, "dipole_e_Å": 0.43}}, "vibrations": {"method": "r²SCAN+rVV10, harmonic, with imaginary wavenumbers written as negative", "moving_atoms": "H2Br2MoO3", "zero_point_energy_less_the_reactants_eV": 0.04, "wavenumbers_per_cm": [3482, 3253, 1144, 1025, 958, 900, 870, 669, 602, 383, 349, 328, 306, 257, 232, 199, 181, 102, 76, 63, 51, 46, 31, 18]}, "positions_Å": "O38 -7.91 9.31 17.60; Mo73 -7.97 10.55 16.44; O103 -3.56 6.75 16.53; H104 -4.49 6.92 16.82; Mo106 -7.43 7.13 18.40; O107 -7.22 5.56 18.92; O108 -6.02 7.45 17.46; Br109 -9.55 6.87 17.27; Br110 -7.41 8.31 20.49"}, "notes_on_the_binding": ["HSE06-D3(BJ)'s values are less sure, since the program warned of the surface alone and the bound molecule (dispersion reference change)."], "reactions": [{"sort": "exchange of its Br with the face's O–H", "equation": "O–H* + MoO₂Br₂ → O–MoO₂Br* + HBr", "outcome": "DFT joined no sound path from the reactants to the product. Nor did it find a saddle near the proposed top.", "doubts": ["Some of these results are doubtful; see the notes after them."], "values": [{"quantity": "barrier, from the bound molecule to the constrained top", "eV": {"r²SCAN+rVV10": 0.98, "HSE06-D3(BJ)": 1.02, "optB88-vdW": 0.96, "rev-vdW-DF2": 0.95, "ωB97M-V": 1.02}, "agreement": "The slab's 5 methods with dispersion span 0.07 eV, or 7% of r²SCAN+rVV10's value."}, {"quantity": "energy of the constrained top, from the reactants apart", "eV": {"r²SCAN+rVV10": 0.02, "HSE06-D3(BJ)": 0.18, "optB88-vdW": -0.03, "rev-vdW-DF2": 0.15, "ωB97M-V": 0.31}, "agreement": "The slab's 5 methods with dispersion lie on both sides of zero, and span 0.34 eV."}, {"quantity": "reaction energy with the by-product in the gas, from the reactants apart", "eV": {"r²SCAN+rVV10": 0.08, "HSE06-D3(BJ)": -0.14, "optB88-vdW": -0.01, "rev-vdW-DF2": 0.16, "ωB97M-V": 0.0}, "agreement": "The slab's 5 methods with dispersion disagree on the sign, and span 0.30 eV, about a value near zero."}], "notes": ["HSE06-D3(BJ)'s values are less sure, since the program warned of the surface before the step, the surface after the step and the constrained top (dispersion reference change)."], "states": [{"state": "the constrained top", "lengths_Å": {"H99–Br110": 1.56, "Mo106–O38": 1.93, "O56–H99": 1.43, "Mo106–Br110": 2.76}, "bonded_neighbours_Å": {"O38": "Mo73 1.82, Mo106 1.93", "O56": "Mo73 1.72", "H99": "Br110 1.56", "Mo106": "O107 1.67, O108 1.72, O38 1.93, Br109 2.44, Br110 2.76", "Br110": "H99 1.56, Mo106 2.76"}, "bader_charges_e": {"O38": -1.01, "O56": -0.81, "H99": 0.4, "Mo106": 2.51, "Br110": -0.28}, "gap_eV": {"r²SCAN+rVV10": 2.17, "HSE06-D3(BJ)": 2.91}, "dipole_e_Å": 0.36}, {"state": "the surface after the step", "is": "a minimum", "lengths_Å": {"Mo106–O8": 1.9}, "bonded_neighbours_Å": {"O8": "Mo13 1.90, Mo106 1.90", "Mo106": "O108 1.67, O107 1.71, O8 1.90, O43 2.41, Br109 2.41"}, "bader_charges_e": {"O8": -1.07, "Mo106": 2.56}, "gap_eV": {"r²SCAN+rVV10": 1.87, "HSE06-D3(BJ)": 2.64}, "band_edges_from_the_vacuum_eV": {"r²SCAN+rVV10": {"highest_filled": -8.0, "lowest_empty": -6.13}, "HSE06-D3(BJ)": {"highest_filled": -8.56, "lowest_empty": -5.92}}, "dipole_e_Å": 0.15, "other_bonds_since_the_reactants": "O43–Mo106 formed"}], "positions_Å": {"the constrained top": "O8 -1.61 5.31 16.01; O38 5.22 9.38 17.73; O56 3.45 10.12 15.99; Mo73 5.03 10.65 16.44; H99 3.16 8.81 16.48; H105 -0.86 4.71 15.83; Mo106 5.60 7.66 18.51; O107 5.74 8.17 20.09; O108 7.19 7.55 17.85; Br109 5.12 5.30 18.89; Br110 3.19 7.42 17.19", "the surface after the step": "O8 -1.46 5.08 16.86; O38 4.88 8.91 17.18; O43 0.02 3.36 15.49; O56 3.36 10.40 15.48; Mo73 4.97 10.36 16.35; H99 2.88 9.61 15.13; Mo106 -0.02 4.21 17.74; O107 -0.36 2.57 18.06; O108 -0.07 4.95 19.24; Br109 2.29 4.60 17.13"}, "notes_on_the_results": {"doubts": ["Its top is no saddle, but a structure on the way that stands in for one, so it's rough."]}}, {"sort": "scission of its Mo–Br bond", "equation": "MoO₂Br₂ → MoO₂Br* + Br*", "outcome": "DFT joined no sound path from the reactants to the product. Nor did it find a saddle near the proposed top.", "doubts": ["Some of these results are doubtful; see the notes after them."], "values": [{"quantity": "barrier, from the bound molecule to the constrained top", "eV": {"r²SCAN+rVV10": 0.53, "HSE06-D3(BJ)": 0.53, "optB88-vdW": 0.56, "rev-vdW-DF2": 0.47, "ωB97M-V": 0.49}, "agreement": "The slab's 5 methods with dispersion span 0.09 eV, or 17% of r²SCAN+rVV10's value."}, {"quantity": "energy of the constrained top, from the reactants apart", "eV": {"r²SCAN+rVV10": -0.44, "HSE06-D3(BJ)": -0.31, "rev-vdW-DF2": -0.33, "ωB97M-V": -0.22}}, {"quantity": "reaction energy with all the products on the surface, from the reactants apart", "eV": {"r²SCAN+rVV10": -0.62, "optB88-vdW": -0.67, "rev-vdW-DF2": -0.53, "ωB97M-V": -0.39}}], "notes": ["HSE06-D3(BJ)'s values are less sure, since the program warned of the surface before the step, the surface after the step and the constrained top (dispersion reference change)."], "states": [{"state": "the constrained top", "lengths_Å": {"Mo106–O3": 1.88, "Br109–Mo13": 2.59, "Mo106–Br109": 3.15, "O3–Mo13": 1.88}, "bonded_neighbours_Å": {"O3": "Mo106 1.88, Mo13 1.88", "Mo13": "O23 1.68, O8 1.84, O3 1.88, O35 1.95, O103 2.32, Br109 2.59", "Mo106": "O108 1.67, O107 1.71, O3 1.88, Br110 2.39, Br109 3.15", "Br109": "Mo13 2.59, Mo106 3.15"}, "bader_charges_e": {"O3": -1.05, "Mo13": 2.75, "Mo106": 2.52, "Br109": -0.48}, "gap_eV": {"r²SCAN+rVV10": 1.59, "HSE06-D3(BJ)": 2.34}, "dipole_e_Å": 0.19}, {"state": "the surface after the step", "is": "a minimum", "energy_eV": -0.62, "lengths_Å": {"Mo106–O3": 1.82, "Br109–Mo13": 2.44, "Mo106–Br109": 4.06, "O3–Mo13": 1.99}, "bonded_neighbours_Å": {"O3": "Mo106 1.82, Mo13 1.99", "Mo13": "O23 1.68, O8 1.83, O35 1.97, O3 1.99, O103 2.34, Br109 2.44", "Mo106": "O107 1.68, O108 1.71, O3 1.82, Br110 2.39", "Br109": "Mo13 2.44"}, "bader_charges_e": {"O3": -1.05, "Mo13": 2.71, "Mo106": 2.53, "Br109": -0.36, "sum over the atoms from the gas": 0.09}, "gap_eV": {"r²SCAN+rVV10": 1.92, "HSE06-D3(BJ)": 2.69}, "band_edges_from_the_vacuum_eV": {"r²SCAN+rVV10": {"highest_filled": -8.07, "lowest_empty": -6.15}, "HSE06-D3(BJ)": {"highest_filled": -8.62, "lowest_empty": -5.93}}, "dipole_e_Å": 0.26}], "notes_on_the_results": {"doubts": ["Its top is no saddle, but a structure on the way that stands in for one, so it's rough."]}}, {"sort": "addition of the face's O–H to its oxo ligand", "equation": "O–H* + MoO₂Br₂ → O–MoOBr₂(OH)*", "outcome": "DFT joined no sound path from the reactants to the product. Nor did it find a saddle near the proposed top.", "doubts": ["Some of these results are doubtful; see the notes after them."], "values": [{"quantity": "barrier, from the bound molecule to the constrained top", "eV": {"HSE06-D3(BJ)": 0.66, "optB88-vdW": 0.51, "rev-vdW-DF2": 0.49}}, {"quantity": "energy of the constrained top, from the reactants apart", "eV": {"HSE06-D3(BJ)": -0.17, "optB88-vdW": -0.49, "rev-vdW-DF2": -0.3}}, {"quantity": "reaction energy with all the products on the surface, from the reactants apart", "eV": {"r²SCAN+rVV10": -0.71, "HSE06-D3(BJ)": -0.86, "optB88-vdW": -0.76, "rev-vdW-DF2": -0.52}, "agreement": "The slab's 4 methods with dispersion agree on the sign, and span 0.34 eV, or 48% of r²SCAN+rVV10's value."}], "notes": ["HSE06-D3(BJ)'s values are less sure, since the program warned of the surface before the step, the surface after the step and the constrained top (dispersion reference change)."], "states": [{"state": "the constrained top", "lengths_Å": {"H102–O108": 1.11, "Mo106–O10": 2.12, "O79–H102": 1.31}, "bonded_neighbours_Å": {"O10": "Mo57 1.75, Mo106 2.12", "O79": "Mo17 1.93, Mo57 2.04", "H102": "O108 1.11", "Mo106": "O107 1.66, O108 1.79, O10 2.12, Br110 2.41, Br109 2.43", "O108": "H102 1.11, Mo106 1.79"}, "bader_charges_e": {"O10": -0.95, "O79": -1.09, "H102": 0.65, "Mo106": 2.44, "O108": -0.97}, "gap_eV": {"r²SCAN+rVV10": 2.02, "HSE06-D3(BJ)": 2.74}, "dipole_e_Å": 0.32}, {"state": "the surface after the step", "is": "a minimum", "energy_eV": -0.71, "lengths_Å": {"H105–O107": 0.98, "Mo106–O8": 1.97, "O8–H105": 3.18}, "bonded_neighbours_Å": {"O8": "Mo13 1.83, Mo106 1.97", "H105": "O107 0.98", "Mo106": "O108 1.66, O107 1.84, O8 1.97, O43 2.53, Br110 2.46, Br109 2.48", "O107": "H105 0.98, Mo106 1.84"}, "bader_charges_e": {"O8": -1.05, "H105": 0.65, "Mo106": 2.54, "O107": -1.04, "sum over the atoms from the gas": 0.01}, "gap_eV": {"r²SCAN+rVV10": 1.04, "HSE06-D3(BJ)": 1.73}, "band_edges_from_the_vacuum_eV": {"r²SCAN+rVV10": {"highest_filled": -7.31, "lowest_empty": -6.27}, "HSE06-D3(BJ)": {"highest_filled": -7.78, "lowest_empty": -6.06}}, "dipole_e_Å": 0.01, "other_bonds_since_the_reactants": "O43–Mo106 formed"}], "notes_on_the_results": {"doubts": ["Its top is no saddle, but a structure on the way that stands in for one, so it's rough."]}}], "rates": {"about": "Rates are by transition-state theory, from each named method's energies on r²SCAN+rVV10's structures, with a value for each temperature. The spread is the range of the methods' logarithms. rev-vdW-DF2 and optB88-vdW are close kin, so their agreement shows little. Gases are ideal, with their translation, rigid rotation, symmetry number and spin. Calculated vibrations are r²SCAN+rVV10's harmonic ones, of the whole molecule and of the surface's light atoms that it engages. A small imaginary one counts as real, and any under 50 cm⁻¹ is raised to that. Estimated vibrations come from a rule of ours, which turns a gas's rigid motions into soft vibrations and is fitted to calculated ones, so their prefactors are only typical ones. On 919 calculated states, most of them outside that fit, it misses the free energy's thermal part by 12% on average (about 13-fold in a rate at 280 °C), and by far more with bulky ligands, so it's shifted to match a like calculated state where there is one. Every site is taken to cover 0.2 nm², to match the calculated one, to ignore its neighbours and to trap each molecule that strikes it while it's empty. Desorption follows from that by detailed balance. “At once” marks a constant over kT/h, about 10¹³ s⁻¹, where this theory fails and no spread is given. A reaction's rate is how fast an unreacted site is converted for good, if that were its only reaction. A product can fall back until its by-product leaves, or until a further step uses it up, which is assumed to take a second. Only the time that a site spends unreacted is counted, so a rate can exceed that step's. The rate includes the wait for a molecule, so it can't exceed the collisions, and methods that all reach that limit may still differ on the barrier. Tunnelling, other conformers and a weakly bound molecule's free gliding are left out, so the spread isn't the whole error. These are single steps on an ideal face, and not rates of growth.", "celsius": [150, 250, 350, 450], "gas_pressure_Pa": 10, "log10_collisions_with_a_site_per_second": [4.2, 4.1, 4.1, 4.1], "the_whole_molecule": {"vibrations": "calculated", "entropy_of_adsorption_J_per_mol_K_at_250_C_and_1_bar": -188, "desorption": {"log10_prefactor_per_second_at_250_C": 17.7, "log10_rate_constant_per_second": {"r²SCAN+rVV10": [7.5, 9.5, 10.8, 11.7], "rev-vdW-DF2": [9.5, 11.1, 12.2, 12.9], "optB88-vdW": [7.2, 9.2, 10.6, 11.5], "HSE06-D3(BJ)": [9.1, 10.7, 11.8, 12.6], "ωB97M-V": [10.6, 12.0, 12.9, "at once"], "spread": [3.4, 2.8, 2.3, null]}}, "log10_share_of_sites_taken_if_it_did_not_react": {"r²SCAN+rVV10": [-3.4, -5.4, -6.7, -7.7], "rev-vdW-DF2": [-5.4, -7.0, -8.1, -8.8], "optB88-vdW": [-3.0, -5.1, -6.5, -7.5], "HSE06-D3(BJ)": [-4.9, -6.6, -7.7, -8.6], "ωB97M-V": [-6.4, -7.8, -8.8, -9.4], "spread": [3.4, 2.7, 2.3, 1.9]}}, "reactions": [{"equation": "O–H* + MoO₂Br₂ → O–MoO₂Br* + HBr", "note": "A constrained structure stands in for its transition state, so its rate is rough.", "vibrations": "calculated and estimated", "over_its_transition_state_from_the_bound_molecule": {"log10_prefactor_per_second_at_250_C": 12.8, "log10_rate_constant_per_second": {"r²SCAN+rVV10": [1.2, 3.4, 4.9, 6.0], "rev-vdW-DF2": [1.6, 3.7, 5.2, 6.2], "optB88-vdW": [1.4, 3.6, 5.1, 6.1], "HSE06-D3(BJ)": [0.8, 3.0, 4.6, 5.8], "ωB97M-V": [0.7, 3.0, 4.6, 5.7], "spread": [0.9, 0.7, 0.6, 0.5]}}, "log10_chance_that_a_colliding_molecule_reacts_before_it_leaves": {"r²SCAN+rVV10": [-6.1, -5.9, -5.7], "rev-vdW-DF2": [-7.9, -7.4, -7.0, -6.7], "optB88-vdW": [-5.8, -5.6, -5.5, -5.4], "HSE06-D3(BJ)": [-8.3, -7.7, -7.2, -6.9], "ωB97M-V": [-9.9, -9.0, -8.3, -7.8]}, "log10_rate_per_site_per_second_if_it_were_the_only_reaction": {"r²SCAN+rVV10": [-2.2, -2.0, -1.8, -1.7], "rev-vdW-DF2": [-3.8, -3.3, -2.9, -2.6], "optB88-vdW": [-1.6, -1.5, -1.4, -1.3], "HSE06-D3(BJ)": [-4.1, -3.6, -3.1, -2.8], "ωB97M-V": [-5.7, -4.8, -4.2, -3.7], "spread": [4.1, 3.3, 2.8, 2.4]}}, {"equation": "MoO₂Br₂ → MoO₂Br* + Br*", "note": "A constrained structure stands in for its transition state, so its rate is rough. By r²SCAN+rVV10 at 150 °C its product mostly falls back, so its rate rests on the assumed further step, and would be higher if that is quicker.", "vibrations": "calculated and estimated", "over_its_transition_state_from_the_bound_molecule": {"log10_prefactor_per_second_at_250_C": 12.8, "log10_rate_constant_per_second": {"r²SCAN+rVV10": [6.0, 7.3, 8.1, 8.8], "rev-vdW-DF2": [6.6, 7.8, 8.6, 9.2], "optB88-vdW": [5.5, 6.9, 7.8], "HSE06-D3(BJ)": [5.9, 7.2, 8.1, 8.8], "ωB97M-V": [8.4]}}, "log10_rate_per_site_per_second_if_it_were_the_only_reaction": {"r²SCAN+rVV10": [-7.9, -9.9, -10.4], "rev-vdW-DF2": [-8.9, -9.9, -10.6, -11.0], "optB88-vdW": [-7.2, -8.6, -9.4, -10.1], "HSE06-D3(BJ)": [-8.8, -9.8, -10.5, -11.0], "ωB97M-V": [-10.5, -11.2, -11.7, -12.0]}}, {"equation": "O–H* + MoO₂Br₂ → O–MoOBr₂(OH)*", "note": "A constrained structure stands in for its transition state, so its rate is rough. By r²SCAN+rVV10 at 150 °C its product mostly falls back, so its rate rests on the assumed further step, and would be higher if that is quicker.", "vibrations": "calculated and estimated", "over_its_transition_state_from_the_bound_molecule": {"log10_prefactor_per_second_at_250_C": 12.8, "log10_rate_constant_per_second": {"rev-vdW-DF2": [7.0, 8.1, 8.8, 9.4], "optB88-vdW": [6.8, 7.9, 8.7, 9.3], "HSE06-D3(BJ)": [5.0, 7.5, 8.2]}}, "log10_rate_per_site_per_second_if_it_were_the_only_reaction": {"r²SCAN+rVV10": [-6.8, -8.2, -9.8], "rev-vdW-DF2": [-9.0, -10.0, -10.6, -11.1], "optB88-vdW": [-6.2, -7.7, -8.7, -9.5], "HSE06-D3(BJ)": [-4.9, -6.7, -7.9, -8.7]}}]}, "notes_on_the_results": {"doubts": ["D3's coefficients for Mo switch near these structures, by a step of about 0.17 eV for each such atom, so HSE06-D3(BJ)'s values are less sure."]}, "run_times": ["placing of the adsorbate's starts, by geometry alone: 3 s on 4 vCPUs (Intel Xeon).", "relaxations with a learned potential, and not DFT, 2 runs (110 atoms): 1 to 27 s each on one shared H100.", "anneals by molecular dynamics, and relaxations with a learned potential, and not DFT, 4 runs (108 to 110 atoms): 29 to 71 s each on one shared H100.", "search for poses with the learned potential PET-MAD-S 1.6.0 and D3 (110 atoms): 1,402 s on 16 vCPUs (AMD EPYC).", "r²SCAN+rVV10 relaxation, with the learned potential PET-MAD choosing the steps, 17 runs (105 to 110 atoms): 97 to 2,064 s each on 16 vCPUs (AMD EPYC, Intel Xeon).", "r²SCAN+rVV10 single point, with a search for lower electronic states, 15 runs (105 to 110 atoms): 183 to 668 s each on 16 vCPUs (AMD EPYC, Intel Xeon).", "r²SCAN+rVV10 relaxation of a molecule in the DFT code, with the learned potential PET-MAD choosing the steps, 2 runs (2 to 5 atoms): 19 to 31 s each on 8 vCPUs (AMD EPYC, Intel Xeon).", "r²SCAN+rVV10 single point of a molecule in the DFT code, with a search for lower electronic states, 2 runs (2 to 5 atoms): 34 to 58 s each on 8 vCPUs (Intel Xeon).", "search for the step's paths with the learned potential PET-MAD and D3(BJ), 3 runs (110 atoms): 3,197 to 5,354 s each on 32 vCPUs (AMD EPYC, Intel Xeon).", "first guesses at the step's saddles with the learned potential PET-MAD and D3(BJ), 3 runs (110 atoms): 430 to 458 s each on 16 vCPUs (AMD EPYC).", "searches for saddles and their ends with a learned potential, and not DFT, 9 runs (110 atoms): 42 to 444 s each on one shared H100.", "turning groups about their bonds, with no energies, 3 runs: 2 to 4 s each on 4 vCPUs (AMD EPYC).", "checks of the proposed structures with the learned potential PET-MAD and D3(BJ), 3 runs (110 atoms): 593 to 2,624 s each on 8 vCPUs (AMD EPYC, Intel Xeon).", "r²SCAN+rVV10 search for saddles and their ends in the DFT code, with the learned potential PET-MAD choosing the steps, 3 runs (110 atoms): 6,412 to 9,615 s each on 32 vCPUs (AMD EPYC, Intel Xeon).", "search for the lowest product with the learned potential PET-MAD and D3(BJ), 3 runs (110 atoms): 529 to 644 s each on 16 vCPUs (AMD EPYC, Intel Xeon).", "r²SCAN+rVV10 search near a path's top in the DFT code, with the learned potential PET-MAD choosing the steps, 3 runs (110 atoms): 423 to 735 s each on 16 vCPUs (AMD EPYC, Intel Xeon).", "rev-vdW-DF2 single point, with a search for lower electronic states, 8 runs (105 to 110 atoms): 46 to 149 s each on 16 vCPUs (AMD EPYC, Intel Xeon).", "optB88-vdW single point, with a search for lower electronic states, 8 runs (105 to 110 atoms): 42 to 170 s each on 16 vCPUs (AMD EPYC, Intel Xeon).", "HSE06-D3(BJ) single point, with a search for lower electronic states, 7 runs (108 to 110 atoms): 413 to 1,500 s each on 16 vCPUs (AMD EPYC, Intel Xeon).", "ωB97M-V single point, with a search for lower electronic states, 6 runs (108 to 110 atoms): 2,198 to 3,801 s each on 16 vCPUs (Intel Xeon).", "rev-vdW-DF2 single point of a molecule in the DFT code, with a search for lower electronic states, 2 runs (2 to 5 atoms): 16 to 26 s each on 8 vCPUs (AMD EPYC).", "optB88-vdW single point of a molecule in the DFT code, with a search for lower electronic states, 2 runs (2 to 5 atoms): 12 to 45 s each on 8 vCPUs (AMD EPYC, Intel Xeon).", "HSE06-D3(BJ) single point of a molecule in the DFT code, with a search for lower electronic states, 2 runs (2 to 5 atoms): 12 to 53 s each on 8 vCPUs (AMD EPYC, Intel Xeon).", "ωB97M-V single point of a molecule in the DFT code, with a search for lower electronic states, 2 runs (2 to 5 atoms): 29 to 70 s each on 8 vCPUs (AMD EPYC).", "HSE06-D3(BJ) single point, with a search for lower electronic states (105 atoms): 31 s on one H200.", "ωB97M-V single point, with a search for lower electronic states (105 atoms): 53 s on one H200.", "r²SCAN+rVV10 force constants by finite differences in the DFT code, 4 runs (105 to 110 atoms): 280 to 1,139 s each on 16 vCPUs (AMD EPYC, Intel Xeon).", "r²SCAN+rVV10 force constants by finite differences in the DFT code, 2 runs (2 to 5 atoms): 51 to 104 s each on 8 vCPUs (AMD EPYC, Intel Xeon)."]}